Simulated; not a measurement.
{"formula": "Cu2ZnGeTe3S", "space_group": "Cm", "property": "surface energy and work function", "of": {"face": "(0 0 1)", "terminations": ["half a plane of Cu, with 2 Te at 1.50 Å beneath it as cut", "half a plane of Cu, with Te at 1.18 Å beneath it as cut"]}, "method": {"name": "r²SCAN+rVV10 on a slab", "program": "dft", "known_error": "In our r²SCAN tests, work functions were 0.2 eV too low on average and up to 0.7 (37 faces of 16 crystals), and five elements' mean surface energies within 21% of measurement; compounds' are untested."}, "notes": ["The surface stress is rough: in our test on one face of a metal, it went from 0.8 to 1.9 N/m with the mesh and the thickness.", "The cut leaves half of one plane on each side, and a face that ends in a whole plane can have very different values.", "The cut breaks 8.9 Cu–Te (2.54 to 2.57 Å) and 3.0 Cu–S (2.26 Å) bonds per nm², for the two new faces together.", "The slab's two sides differ, so its energy and stress are their means, and any pair of numbers is in the order of the terminations.", "The slab is bare and stoichiometric. A learned potential (PET-OMat) chose its cut and starting positions, from which r²SCAN+rVV10 relaxed it, with its middle held. A reconstruction may have been missed, and no other thickness was tried.", "The values leave out spin–orbit coupling.", "The remaining notes are on the crystal's structure and ground state.", "r²SCAN+rVV10 puts Cu's and Ag's filled d levels too high, so such a compound's gap is typically 0.6 to 1.1 eV too narrow, and can close."], "caution": "Some of these results are doubtful; see the notes after them.", "structure": {"cell": {"a": 8.185, "b": 8.263, "c": 7.051, "beta": 124.96}, "sites": [["Cu", "4b", 0, 0.2235, 0], ["Zn", "2a", 0.4655, 0, 0.4591], ["Ge", "2a", 0.0059, 0, 0.4673], ["Te", "2a", 0.613, 0, 0.2034], ["Te", "4b", 0.1221, 0.2503, 0.7407], ["S", "2a", 0.112, 0, 0.2246]], "relaxed_in": "r²SCAN+rVV10", "starting_structure": "a calculated one from the Open Quantum Materials Database", "slab": {"atoms": 24, "thickness_A": 17.3, "surface_cell": {"a": 5.82, "b": 5.82, "gamma": 90.5}}}, "values": {"mean_surface_energy_J_per_m2": 0.54, "work_function_eV": [4.41, 4.78], "mean_tensile_surface_stress_averaged_over_directions_N_per_m": -0.1, "outer_atoms_move_out_from_slab_middle_A": [{"Cu": -1.19}, {"Cu": -1.03}]}, "ground_state": {"method": "r²SCAN+rVV10", "program": "dft", "energy_above_hull_meV_per_atom": 61, "magnetic_order": "none"}, "notes_on_the_results": {"notes": ["Relaxing moves Cu atoms by up to 1.2 Å, so the values are of a face that has rearranged, and may no longer end as it was cut.", "The slab has a gap of 0.16 eV, at whose middle the Fermi level is taken."]}, "run_times": {"this_property": ["The learned potential PET-OMat, first guess at the structure, which DFT may not use (8 atoms): 9 s on 4 vCPUs (Intel Xeon).", "The learned potential PET-OMat, screening and relaxations of candidate slabs, 3 runs (at most 112 atoms): from 61 s (1 face) to 2.9 min (13 faces) on 16 vCPUs, summing to 5.0 min.", "r²SCAN+rVV10 relaxation in a fixed cell, 5 runs (cell with vacuum): from 60 s (32 atoms, 30 k-points, 4 steps) to 5.0 min (48 atoms, 24 k-points, 9 steps) on 16 vCPUs (AMD EPYC), summing to 13 min.", "r²SCAN+rVV10 single point, 9 runs: from 36 s (8 atoms, 1,200 k-points) to 2.9 min (48 atoms, 40 k-points, cell with vacuum) on 16 vCPUs (AMD EPYC), summing to 16 min.", "r²SCAN+rVV10 single point with band energies, 2 runs (cell with vacuum): 2.2 min (24 atoms, 100 k-points, bands at 38 k-points) and 3.4 min (48 atoms, 40 k-points, bands at 17 k-points) on 16 vCPUs (AMD EPYC).", "Together these used 10 vCPU-hours.", "These runs were for 5 cuts of its faces together."]}}